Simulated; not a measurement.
{"formula": "NiTe2O5", "space_group": "Pnma", "property": "band gap and magnetic moments under pressure", "method": {"name": "r²SCAN+U (U = 2.4 eV on Ni), from cells of slightly less and more volume with the shape and atoms relaxed, at 0 K", "program": "dft", "known_error": "In our tests of r²SCAN on nine mostly stiff crystals without moments, the gap's dE/d ln V was on average 1.0 eV from the measured one and its dE/dP 7 meV per GPa, though a soft crystal's error per GPa can be many times that, and those tests say nothing of a magnet's slopes."}, "notes": ["The slopes leave out spin–orbit coupling, which can change them.", "The remaining notes are on the crystal's structure and ground state.", "In our tests on oxides of divalent Mn or Ni, the gap in r²SCAN with a U was mostly too narrow, by up to 1.8 eV.", "r²SCAN+U can choose the wrong magnetic order, or give one to a crystal that really has none."], "caution": "Some of these results are doubtful; see the notes after them.", "values": {"gap_slope_with_pressure_meV_per_GPa": null, "gap_slope_with_log_volume_eV": null, "least_direct_gap_slope_with_log_volume_eV": null, "log_moment_slope_with_log_volume": -0.03, "hydrostatic_bulk_modulus_GPa": 56.4}, "structure": {"cell": {"a": 8.915, "b": 12.133, "c": 8.511}, "sites": [["Ni", "8d", 0.0184, 0.1228, 0.0152], ["Te", "4c", 0.107, 0.25, 0.7002], ["Te", "4c", 0.3363, 0.25, 0.1811], ["Te", "8d", 0.1485, 0.5128, 0.3381], ["O", "4c", 0.1243, 0.25, 0.1541], ["O", "4c", 0.4685, 0.25, 0.6309], ["O", "8d", 0.0091, 0.6286, 0.4021], ["O", "8d", 0.1162, 0.5137, 0.1198], ["O", "8d", 0.1534, 0.6302, 0.8218], ["O", "8d", 0.1906, 0.1129, 0.8533]], "relaxed_in": "r²SCAN+U (U = 2.4 eV on Ni)", "starting_structure": "a measured one from the Crystallography Open Database"}, "ground_state": {"method": "r²SCAN+U", "program": "dft", "energy_above_hull_meV_per_atom": 8, "band_gap_eV": 3.1, "band_gap_with_spin_orbit_eV": 3.04, "magnetic_order": "antiferromagnetic"}, "notes_on_the_results": {"notes": ["With 2% less and more volume (steps of 0.02 in ln V), and the shape and atoms relaxed, in the same magnetic order, the pressure changes by +1.18 and −1.08 GPa, which is a bulk modulus of 56.4 GPa. Each 1% of volume changes a by 0.20%, b by 0.36% and c by 0.44%.", "The r²SCAN+U gap changes by −66 meV when squeezed and by +45 meV when stretched. Those make no single slope. The squeezed side alone gives a dE/d ln V of 3.32 eV and the stretched side 2.25, and neither counts as a result.", "The least direct gap changes by −71 meV when squeezed and by +48 meV when stretched. Those make no single slope. The squeezed side alone gives a dE/d ln V of 3.57 eV and the stretched side 2.41, and neither counts as a result.", "The integral of the spin density's size, which is 0.25 μB per atom, changes by +0.06% when squeezed and by −0.05% when stretched, so d ln m/d ln V is −0.03."]}, "run_times": {"this_property": ["r²SCAN+U relaxation in a fixed cell, 8 runs (64 atoms, 54 k-points, spin-polarised): from 4.1 min (4 steps) to 6.9 min (8 steps) on 16 vCPUs (AMD EPYC), summing to 43 min.", "r²SCAN+U single point with band energies, 3 runs (64 atoms, 54 k-points, bands at 22 k-points, spin-polarised): 2.0 to 3.1 min each on 16 vCPUs (AMD EPYC), summing to 7.9 min.", "Together these used 14 vCPU-hours."]}}